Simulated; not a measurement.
{"formula": "LiMnP4O12", "space_group": "P1", "property": "effective masses", "method": {"name": "r²SCAN+U without spin–orbit coupling or phonons, as the bare bands' conductivity masses, averaged over each edge's carriers at 300 K", "program": "The DFT code and BoltzTraP2 26.3.1"}, "notes": ["A carrier's mass is the harmonic mean over directions.", "The distance to the next band is the least at one k-point, among the states within 0.1 eV of the edge.", "The moments are held in their order, which a real crystal may have lost at 300 K. Another order, even of nearly the same energy, can halve or double a heavy mass.", "Values are capped at 50 mₑ. A heavier mass is only rough, and the interpolation's noise can make it far too light.", "These masses can depend strongly on the U, and with the same U two codes differed by a quarter in one of our tests. Real carriers in such a crystal may hop as small polarons, which are left out.", "The remaining notes are on the crystal's structure and ground state.", "In our tests on oxides, the gap in r²SCAN with a U missed measured ones by 0.5 eV on average, and was about as often too wide as too narrow.", "r²SCAN+U can choose the wrong magnetic order, or give one to a crystal that really has none."], "caution": "Some of these results are doubtful; see the notes after them.", "structure": {"cell": {"a": 5.175, "b": 6.874, "c": 7.356, "alpha": 97.62, "beta": 102.68, "gamma": 108.95}, "sites": [["Li", "1a", 0.0016, 0.0079, -0.0045], ["Mn", "1a", 0.3671, 0.9891, 0.3842], ["P", "1a", 0.0217, 0.2802, 0.5184], ["P", "1a", 0.0435, 0.7095, 0.6292], ["P", "1a", 0.6937, 0.2695, 0.134], ["P", "1a", 0.7063, 0.6971, 0.2462], ["O", "1a", 0.0053, 0.8191, 0.7993], ["O", "1a", 0.0509, 0.4858, 0.6612], ["O", "1a", 0.2881, 0.2377, 0.5586], ["O", "1a", 0.2958, 0.8097, 0.5569], ["O", "1a", 0.428, 0.1585, 0.1934], ["O", "1a", 0.4412, 0.7402, 0.2005], ["O", "1a", 0.6757, 0.4903, 0.1024], ["O", "1a", 0.7514, 0.1607, 0.9715], ["O", "1a", 0.7593, 0.1027, 0.5211], ["O", "1a", 0.7626, 0.6419, 0.4506], ["O", "1a", 0.9662, 0.3428, 0.3159], ["O", "1a", 0.9699, 0.8724, 0.2346]], "relaxed_in": "r²SCAN+U (U = 1.7 eV on Mn)", "starting_structure": "a calculated one from the Alexandria database"}, "values": {"electron_mass_mₑ": 9.4, "electron_masses_by_direction_mₑ": {"along [110]": 3.2, "at 9° from the normal to the ab plane": "over 50", "at 19° from [1−10]": "over 50"}, "electron_density_of_states_mass_mₑ": 11, "effective_density_of_conduction_states_at_300_K_per_cm3": 8.8e+20, "distance_to_the_next_conduction_band_of_its_spin_eV": 2.02, "hole_mass_mₑ": 24, "hole_masses_by_direction_mₑ": {"at 2° from [1−10]": 9.8, "at 15° from [110]": 47, "normal to the ab plane": "over 50"}, "hole_density_of_states_mass_mₑ": 13, "effective_density_of_valence_states_at_300_K_per_cm3": 1.2e+21, "distance_to_the_next_valence_band_of_its_spin_eV": 0.65}, "ground_state": {"method": "r²SCAN+U", "program": "dft", "energy_above_hull_meV_per_atom": 22, "magnetic_order": "antiferromagnetic", "kind_of_order_is_decided_in_this_method": false}, "notes_on_the_results": {"notes": ["Electrons: 3.19 mₑ along [110], 270 at 9° from the normal to the ab plane and 1000 at 19° from [1−10], with a harmonic mean of 9.44. Their density-of-states mass, with all bands and valleys, is 10.8 mₑ. At the edge's own wavevector, the next band of its spin lies 2.11 eV higher. Among the states within 0.1 eV of the edge, that vertical distance falls to about 2.02 eV.", "Holes: 9.80 mₑ at 2° from [1−10], 47.0 at 15° from [110] and 1200 normal to the ab plane, with a harmonic mean of 24.2. Their density-of-states mass, with all bands and valleys, is 13.0 mₑ. At the edge's own wavevector, the next band of its spin lies 0.70 eV lower. Among the states within 0.1 eV of the edge, that vertical distance falls to about 0.65 eV.", "The gap of these bands, 1.77 eV, is well under HSE06's, 3.39, but HSE06 can overstate the gaps of such compounds, so either may be the nearer.", "The magnetic cell is twice as large as the crystal's primitive cell. That folds the bands, so the next band can be the same one, brought from another wavevector.", "The remaining notes are on the crystal's structure and ground state.", "Another structure of this formula, one from the Materials Project in space group Pbcn, lies 19 meV per atom below the crystal.", "The magnetic order is undecided, since the lowest states are too close to rank with confidence."], "on_the_method": {"known_error": "We have no test on magnets or on bands as narrow as its electrons' and holes', whose masses depend strongly on the functional and the U, and whose real carriers often hop as small polarons."}}, "run_times": {"this_property": ["r²SCAN+U single point with band energies, 4 runs (36 atoms, 96 k-points, spin-polarised): from 2.5 min (bands at 62 k-points) to 11 min (bands at 320 k-points) on 16 vCPUs (Intel Xeon), summing to 24 min.", "BoltzTraP2, band interpolation and Boltzmann transport (36 atoms, 4 bands, 304 irreducible k-points): 3 s on 4 vCPUs (AMD EPYC).", "Together these used 6.5 vCPU-hours."]}}